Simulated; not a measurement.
{"material": "amorphous SiO₂/largely crystalline HfO₂ with an oxide layer of 75% Ca and 25% Mg", "family": "dipole layers between amorphous silica and largely crystalline hafnia", "design": {"dopant": "Ca", "codopant": "Mg", "share": 25}, "added_cations_1e14_per_cm2": {"Ca": 5.44, "Mg": 1.81}, "method": "Learned potentials made this structure. NEP89 quenched the two films, and PET-MAD relaxed them, and then, with every mass set to 25 u, melted the middle of the stack at 5000 K, held it at 3200 K for 4.5 ps, cooled it to 1400 K in 9 ps and then to 100 K, and relaxed it. r²SCAN at 500 eV (PAW, Γ point, dipole correction) then relaxed it for up to 12 steps, towards 0.12 eV/Å. Atoms tagged 0 stayed where the potentials put them, and those tagged 2 moved as one body. The undoped stacks' and crystalline oxides' values were calculated beforehand in the DFT code, with the same PAW files. A threshold shift is the vacuum step of a blank, which is the same stack with a layer of HfO₂, less this stack's.", "check_against_measurements": "This method missed its check: for six elements, differences between mean shifts were 0.32 V off, where 0.25 was allowed and predicting no change gives 0.44. That supports a large change's direction, and not its size. The other quantities are unchecked. No measured shift was compared for Ca.", "limits": "There is no silicon channel, gate metal or fixed charge, and the layer was put at the interface by hand. The potentials have no explicit long-range electrostatics. PET-MAD's energies favour large dipoles more than r²SCAN's do, so it probably exaggerates differences between layers. The slab's free faces can set its gap. The melt's height is fixed by an assumed volume for each oxide, which the added thickness mostly repeats.", "note": "This is one small glass. Its step scatters from glass to glass by 0.6 to 1.2 V, depending on the layer, so only the mean of many is a prediction. A state's shares are as the DFT code divides it among the atoms, and another division would give other shares.", "zero_of_the_shifts": "The blank only adds HfO₂ to HfO₂, which should shift nothing, yet its vacuum step lies 0.26 ± 0.05 V from that of the stack with no layer, for an unknown cause. So the zero of these shifts is unsure by about that much, and those from the blank were mostly more negative than the measured ones.", "threshold_shift_of_all_cells_V": {"mean": -0.756, "standard_error": 0.079, "cells": 127, "mean_from_the_stack_with_no_layer": -0.495}, "r2SCAN": {"vacuum_step_hafnia_less_silica_eV": -0.164, "slab_gap_eV": 3.865, "highest_filled_state_shares": {"Si": 0.0, "O": 0.95, "Hf": 0.04, "Ca": 0.0, "Mg": 0.0}, "lowest_empty_state_shares": {"Si": 0.32, "O": 0.57, "Hf": 0.04, "Ca": 0.07, "Mg": 0.0}, "threshold_shift_V": -1.702, "largest_force_left_eV_per_angstrom": 0.079, "dopants": {"Ca": {"effective_coordination_number": 4.79, "oxygen_bond_angstrom": 2.323, "share_of_its_oxygens_on_Si": 0.5, "share_of_its_oxygens_on_Hf": 0.64}, "Mg": {"effective_coordination_number": 4.91, "oxygen_bond_angstrom": 2.074, "share_of_its_oxygens_on_Si": 0.56, "share_of_its_oxygens_on_Hf": 0.78}}, "Si_O_Si_bridges": 40, "oxygens_on_one_Si": 16, "O_O_bonds": 0}, "structure_from_the_learned_potentials": {"cell_angstrom": [10.5, 10.5, 29.0], "elements": "Si O O O O Si O Si O O O O O O O O Si O O O O Si Si O Si Si Si Si O O O O O O O O O Si O O O Si Si O O O Si O Si Si Si Si O O Si O O O O O O O Si Si O O Si Si O Si O O O O O O O Hf O O O O O O Hf Hf Hf Hf Hf Hf Hf O O Hf Hf Hf Hf Hf Hf Hf Hf Hf Hf O O O O O Hf O O O Hf O O Hf O O O O O O O O O O O O O Hf O O Hf O O O O O Hf O O O O O O Ca O O Mg O Ca Ca O Ca Ca Ca Mg O O O", "tags": "0000011001100101111111111000100010000001101111100111010010010100111111102211121211121211122221211111122122122111212211122212221222112222111221121111111111111111", "positions_angstrom": [[9.438, 1.567, 7.596], [3.667, 6.087, 7.755], [10.252, 8.343, 5.975], [7.912, 2.169, 7.749], [0.241, 3.894, 8.877], [1.573, 0.409, 13.88], [8.51, 1.445, 15.896], [0.986, 3.529, 7.504], [6.335, 0.138, 7.51], [6.935, 5.613, 11.627], [5.62, 10.339, 11.449], [3.45, 8.221, 9.278], [4.907, 9.695, 5.618], [2.351, 2.726, 15.936], [9.073, 8.654, 8.475], [1.007, 4.644, 13.706], [1.726, 5.147, 12.308], [7.293, 1.876, 11.509], [0.554, 5.211, 11.141], [7.23, 9.533, 13.431], [2.696, 7.655, 15.583], [6.351, 6.974, 10.99], [8.667, 2.737, 11.553], [4.656, 9.563, 13.929], [10.016, 4.869, 9.921], [6.342, 1.71, 7.865], [2.511, 9.424, 8.688], [1.383, 8.343, 6.179], [2.346, 10.404, 15.16], [2.467, 2.821, 7.626], [5.47, 8.047, 7.559], [5.261, 2.635, 7.049], [6.491, 5.052, 14.165], [9.355, 0.16, 6.815], [1.267, 4.969, 6.829], [10.402, 2.577, 6.74], [9.43, 6.233, 9.215], [3.481, 10.419, 6.03], [10.253, 1.352, 8.99], [1.619, 10.186, 9.881], [5.354, 6.56, 9.772], [2.72, 5.62, 6.509], [3.775, 3.414, 16.304], [8.824, 3.864, 10.4], [5.835, 1.715, 9.409], [5.56, 7.825, 12.143], [2.948, 2.423, 11.839], [7.583, 8.795, 6.23], [6.082, 9.27, 6.695], [5.825, 1.381, 10.987], [5.78, 9.368, 12.788], [9.103, 7.737, 9.801], [2.229, 6.995, 5.745], [10.108, 8.196, 10.952], [9.071, 9.065, 6.886], [2.196, 9.582, 5.46], [9.984, 1.66, 11.451], [1.453, 8.596, 7.785], [3.56, 4.339, 5.842], [7.587, 7.838, 10.422], [3.37, 10.364, 7.67], [2.442, 6.535, 12.562], [4.518, 7.212, 8.568], [3.714, 2.834, 6.529], [0.233, 1.186, 14.539], [1.025, 9.835, 12.832], [9.815, 0.48, 15.758], [7.608, 5.194, 13.049], [2.842, 4.018, 11.992], [0.652, 1.146, 10.298], [1.952, 2.044, 10.596], [3.457, 1.497, 5.599], [0.251, 9.771, 21.514], [3.756, 1.997, 21.722], [7.189, 6.053, 17.68], [9.009, 8.643, 19.876], [7.195, 0.796, 17.918], [7.254, 0.525, 23.102], [5.371, 0.593, 19.713], [7.25, 9.771, 21.515], [5.484, 8.002, 15.963], [8.935, 3.275, 19.86], [2.044, 8.65, 19.97], [5.502, 6.932, 23.533], [7.282, 4.764, 19.261], [3.754, 0.523, 23.101], [8.969, 2.018, 18.128], [3.844, 9.296, 15.868], [1.885, 7.209, 17.362], [2.002, 8.362, 21.998], [9.003, 3.115, 22.018], [9.001, 4.489, 23.487], [2.004, 1.675, 23.538], [10.133, 5.63, 14.794], [5.503, 8.362, 21.998], [0.406, 9.85, 19.369], [3.737, 9.824, 19.324], [7.335, 9.918, 19.44], [5.73, 7.424, 17.935], [3.678, 4.536, 19.462], [5.524, 1.898, 18.198], [7.252, 5.782, 23.112], [3.752, 5.782, 23.112], [5.588, 8.545, 19.757], [9.002, 6.931, 23.533], [5.501, 9.736, 23.465], [8.743, 6.338, 13.497], [2.0, 4.489, 23.487], [5.504, 3.114, 22.019], [2.003, 5.668, 18.737], [0.165, 3.2, 17.931], [9.181, 0.602, 19.499], [0.252, 5.781, 23.111], [7.286, 8.735, 17.792], [3.751, 4.522, 21.533], [0.253, 0.525, 23.101], [4.405, 0.158, 17.366], [5.188, 5.821, 19.168], [9.162, 5.702, 19.334], [0.252, 4.523, 21.531], [5.502, 4.49, 23.486], [7.253, 4.524, 21.532], [3.658, 8.254, 17.885], [0.253, 2.0, 21.722], [9.005, 9.734, 23.466], [2.001, 6.931, 23.531], [2.346, 1.673, 13.144], [3.753, 7.245, 21.716], [0.252, 7.245, 21.714], [9.003, 8.361, 21.998], [0.027, 0.704, 17.217], [7.266, 3.295, 17.851], [2.005, 3.114, 22.018], [9.004, 1.674, 23.54], [7.252, 7.245, 21.715], [7.255, 2.0, 21.723], [2.078, 0.525, 19.04], [9.552, 3.991, 15.433], [0.26, 4.509, 19.414], [5.506, 1.674, 23.54], [2.004, 9.736, 23.466], [1.981, 3.398, 19.981], [3.852, 4.974, 16.0], [3.748, 9.77, 21.513], [5.17, 2.574, 16.088], [1.808, 8.32, 11.466], [0.213, 6.4, 16.461], [5.5, 3.337, 19.822], [1.766, 1.989, 17.767], [8.436, 3.719, 12.87], [9.077, 7.382, 17.899], [4.446, 6.398, 14.44], [0.551, 8.549, 17.866], [9.297, 8.917, 13.053], [7.111, 9.854, 15.787], [7.25, 3.396, 15.529], [0.786, 3.035, 14.903], [4.513, 2.136, 11.59], [3.676, 3.11, 17.983], [9.378, 9.499, 15.317]]}, "structure_after_r2SCAN": {"cell_angstrom": [10.5, 10.5, 29.0], "elements": "Si O O O O Si O Si O O O O O O O O Si O O O O Si Si O Si Si Si Si O O O O O O O O O Si O O O Si Si O O O Si O Si Si Si Si O O Si O O O O O O O Si Si O O Si Si O Si O O O O O O O Hf O O O O O O Hf Hf Hf Hf Hf Hf Hf O O Hf Hf Hf Hf Hf Hf Hf Hf Hf Hf O O O O O Hf O O O Hf O O Hf O O O O O O O O O O O O O Hf O O Hf O O O O O Hf O O O O O O Ca O O Mg O Ca Ca O Ca Ca Ca Mg O O O", "tags": "0000011001100101111111111000100010000001101111100111010010010100111111102211121211121211122221211111122122122111212211122212221222112222111221121111111111111111", "positions_angstrom": [[9.438, 1.567, 7.596], [3.667, 6.087, 7.755], [10.252, 8.343, 5.975], [7.912, 2.169, 7.749], [0.241, 3.894, 8.877], [1.526, 0.503, 13.76], [8.533, 1.433, 15.725], [0.986, 3.529, 7.504], [6.335, 0.138, 7.51], [6.997, 5.602, 11.52], [5.48, 10.344, 11.343], [3.45, 8.221, 9.278], [4.907, 9.695, 5.618], [2.271, 2.556, 15.81], [9.073, 8.654, 8.475], [0.946, 4.547, 13.744], [1.615, 5.085, 12.343], [7.268, 1.817, 11.486], [0.445, 5.12, 11.179], [7.061, 9.533, 13.305], [2.502, 7.444, 15.53], [6.398, 6.953, 10.909], [8.622, 2.722, 11.498], [4.418, 9.389, 13.693], [9.961, 4.834, 9.912], [6.342, 1.71, 7.865], [2.511, 9.424, 8.688], [1.383, 8.343, 6.179], [2.175, 10.19, 14.958], [2.467, 2.821, 7.626], [5.47, 8.047, 7.559], [5.261, 2.635, 7.049], [6.432, 5.052, 14.013], [9.355, 0.16, 6.815], [1.267, 4.969, 6.829], [10.402, 2.577, 6.74], [9.43, 6.233, 9.215], [3.481, 10.419, 6.03], [10.253, 1.352, 8.99], [1.632, 10.19, 9.854], [5.423, 6.522, 9.686], [2.72, 5.62, 6.509], [3.741, 3.152, 16.093], [8.752, 3.815, 10.303], [5.818, 1.73, 9.385], [5.501, 7.784, 11.978], [2.957, 2.453, 11.811], [7.583, 8.795, 6.23], [6.082, 9.27, 6.695], [5.787, 1.393, 10.955], [5.631, 9.313, 12.637], [9.149, 7.733, 9.789], [2.229, 6.995, 5.745], [10.192, 8.189, 10.897], [9.071, 9.065, 6.886], [2.196, 9.582, 5.46], [9.924, 1.659, 11.422], [1.453, 8.596, 7.785], [3.56, 4.339, 5.842], [7.645, 7.879, 10.448], [3.37, 10.364, 7.67], [2.268, 6.516, 12.584], [4.518, 7.212, 8.568], [3.714, 2.834, 6.529], [0.227, 1.271, 14.477], [0.897, 10.096, 12.573], [9.793, 0.403, 15.556], [7.621, 5.204, 12.974], [2.808, 4.046, 11.988], [0.632, 1.12, 10.334], [1.92, 2.051, 10.609], [3.457, 1.497, 5.599], [0.188, 9.411, 21.208], [3.692, 1.637, 21.417], [7.098, 5.735, 17.397], [8.925, 8.329, 19.589], [7.144, 0.494, 17.62], [7.191, 0.164, 22.797], [5.347, 0.283, 19.451], [7.186, 9.41, 21.21], [5.352, 7.789, 15.68], [8.934, 2.969, 19.57], [1.936, 8.23, 19.562], [5.438, 6.571, 23.228], [7.165, 4.484, 19.023], [3.69, 0.163, 22.796], [8.867, 1.749, 17.901], [3.678, 9.069, 15.644], [1.79, 7.099, 17.422], [1.939, 8.002, 21.693], [8.94, 2.755, 21.713], [8.937, 4.129, 23.182], [1.94, 1.314, 23.232], [10.148, 5.698, 14.71], [5.439, 8.001, 21.693], [0.282, 9.62, 19.088], [3.695, 9.548, 19.066], [7.262, 9.602, 19.158], [5.658, 7.13, 17.628], [3.621, 4.272, 19.203], [5.471, 1.612, 17.944], [7.188, 5.421, 22.807], [3.688, 5.422, 22.807], [5.545, 8.218, 19.476], [8.938, 6.57, 23.228], [5.438, 9.376, 23.16], [8.726, 6.372, 13.409], [1.937, 4.129, 23.182], [5.44, 2.753, 21.714], [1.958, 5.41, 18.622], [0.071, 3.018, 17.513], [9.062, 0.31, 19.274], [0.188, 5.42, 22.806], [7.204, 8.43, 17.493], [3.687, 4.161, 21.228], [0.19, 0.164, 22.796], [4.298, -0.08, 17.135], [5.143, 5.527, 18.926], [9.049, 5.406, 19.138], [0.188, 4.162, 21.226], [5.439, 4.129, 23.181], [7.189, 4.163, 21.227], [3.662, 8.01, 17.666], [0.189, 1.639, 21.417], [8.942, 9.374, 23.161], [1.938, 6.57, 23.226], [2.513, 1.628, 13.112], [3.689, 6.885, 21.411], [0.188, 6.884, 21.409], [8.939, 8.0, 21.693], [-0.055, 0.478, 17.064], [7.166, 3.008, 17.645], [1.941, 2.753, 21.713], [8.94, 1.313, 23.235], [7.189, 6.884, 21.41], [7.191, 1.639, 21.418], [2.018, 0.222, 18.864], [9.277, 4.182, 15.294], [0.177, 4.263, 19.112], [5.442, 1.314, 23.235], [1.94, 9.376, 23.161], [1.874, 3.031, 19.619], [3.935, 4.717, 15.87], [3.684, 9.41, 21.208], [5.112, 2.284, 15.834], [1.87, 8.4, 11.548], [0.25, 6.048, 16.532], [5.446, 3.031, 19.571], [1.789, 1.836, 17.755], [8.403, 3.72, 12.787], [8.972, 7.062, 17.699], [4.324, 6.174, 14.278], [0.329, 8.392, 17.555], [9.166, 9.03, 12.797], [7.032, 9.681, 15.601], [7.123, 3.387, 15.383], [0.456, 3.063, 15.416], [4.532, 2.237, 11.533], [3.681, 2.827, 17.77], [9.322, 9.475, 15.018]]}, "run_times": ["melt and quench of 2 cells with the learned potential PET-MAD, 64 runs (160 atoms): 1,933 to 5,438 s each on 4 vCPUs (AMD EPYC, Intel Xeon).", "r²SCAN relaxation, 127 runs (160 atoms): 93 to 488 s each on 16 vCPUs (AMD EPYC, Intel Xeon).", "HSE06 single point, 4 runs (160 atoms): 426 to 916 s each on 16 vCPUs (AMD EPYC, Intel Xeon)."]}